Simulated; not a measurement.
{"formula": "KCuAuBr6", "space_group": "P1", "property": "relaxed structure and formation energy", "method": {"name": "r²SCAN+U+rVV10 (U = 3 eV on Cu)", "program": "dft", "known_error": "On oxides, oxysalts and halides of mono- and divalent Cu in our tests, each left out of the fit of its elements' energies, it missed measured formation enthalpies by 0.02 eV per atom on average. Its competing phases and elements may have used any of our builds. Put on one zero, their energies agreed within 0.13 meV per atom in nine of ten, but about one magnetic run in fifty ended in another state."}, "notes": ["DFT took every step of the relaxation. No distortion of lower symmetry was looked for, except any that an order of spins or orbitals brings, so the crystal may be unstable against one.", "The values with spin–orbit coupling rest on a further run, with no atom moved and the spins started along c. All the others leave it out.", "The hull is built from a list of measured and predicted phases of these elements, in the same method. Most of those were relaxed by a learned potential and then loosely by DFT, which in a few left the potential's cell as it was.", "The energies of the metals with a U, and of O₂, F₂ and Cl₂, each have a shift that is fitted to measured formation enthalpies.", "A label such as Br1 counts that element's sites, in the structure's order.", "The formation energy is relative to bcc K, Cu's fitted energy, fcc Au and solid Br₂.", "Our list of phases has no other structure of this formula, so none was compared.", "Its gap is called direct or indirect in the zone of the magnetic cell, which is twice as large as the crystal's primitive cell and folds its bands.", "In our tests on five chlorides and bromides, the gap in r²SCAN with a U was up to 1.5 eV too narrow.", "r²SCAN+U+rVV10 can choose the wrong magnetic order, or give one to a crystal that really has none.", "Where Cu is beyond divalent, the gap and the moments can be false: r²SCAN with a U gave both to LaCuO₃, whose films are paramagnetic metals (Wang et al., arXiv:2504.07369, 2025)."], "caution": "Some of these results are doubtful; see the notes after them.", "values": {"formation_energy_eV_per_atom": -0.634, "energy_above_hull_meV_per_atom": 73, "band_gap_eV": 0.97, "gap_is_direct": false, "least_direct_gap_eV": 0.99, "density_g_per_cm3": 4.59, "volume_Å3_per_atom": 31.3, "magnetic_order": "antiferromagnetic", "kind_of_order_is_decided_in_this_method": false, "net_moment_μB_per_formula_unit": 0.0, "formation_energy_with_spin_orbit_eV_per_atom": -0.634, "band_gap_with_spin_orbit_eV": 0.93, "dimensions_of_bonding": 3, "is_polar": true, "nearest_neighbours_Å": {"Cu–Br": 2.36, "Au–Br": 2.43, "K–Br": 3.17}, "neighbours": {"K": "7 Br (6 at 3.17 to 3.39 and 1 at 4.00 Å) [4 more Br at 4.53 to 4.65 Å]", "Cu": "4 Br at 2.36 to 2.47 Å [CuBr₄, with angles of 86 to 159°]", "Au": "4 Br at 2.43 to 2.47 Å [AuBr₄ square, angles 85 to 93°]", "Br1": "1 Cu at 2.38 Å and 1 K at 3.17 Å", "Br2 and Br5": "1 Au at 2.46 to 2.47 Å and 1 Cu at 2.42 to 2.47 Å (Au–Br–Cu 92 to 94°)", "Br3": "1 Au at 2.44 Å and 2 K at 3.27 and 3.32 Å", "Br4": "1 Cu at 2.36 Å and 3 K (1 at 3.27, 1 at 3.34 and 1 at 4.00 Å)", "Br6": "1 Au at 2.43 Å and 1 K at 3.39 Å"}, "shortest_distances_of_other_pairs_Å": {"Cu–Au": 3.57}, "lowest_mixture_of_other_formulas": [{"formula": "KAuBr4", "space_group": "P2_1/c", "share_of_atoms": 0.667, "formation_energy_eV_per_atom": -0.835, "structure_is_from": "the Materials Project"}, {"formula": "CuBr2", "space_group": "C2/m", "share_of_atoms": 0.333, "formation_energy_eV_per_atom": -0.451, "structure_is_from": "the Materials Project"}], "energy_above_that_mixture_meV_per_atom": 73, "lower_form_from_a_second_start": {"space_group": "P1", "cell": {"a": 4.22, "b": 6.638, "c": 10.406, "alpha": 103.46, "beta": 85.16, "gamma": 105.43}, "sites": [["K", "1a", 0, 0, 0], ["Cu", "1a", 0.5118, 0.2931, 0.313], ["Au", "1a", 0.3883, 0.5927, 0.6411], ["Br", "1a", 0.4101, 0.9234, 0.2247], ["Br", "1a", 0.2059, 0.2218, 0.5144], ["Br", "1a", 0.565, 0.9707, 0.749], ["Br", "1a", 0.6447, 0.3998, 0.1104], ["Br", "1a", 0.7373, 0.6562, 0.4437], ["Br", "1a", 1.0514, 0.5101, 0.8337]]}}, "structure": {"cell": {"a": 5.233, "b": 6.029, "c": 9.342, "alpha": 92.8, "beta": 91.77, "gamma": 106.66}, "sites": [["K", "1a", 0, 0, 0], ["Cu", "1a", 0.7701, 0.5227, 0.2967], ["Au", "1a", 0.43, 0.576, 0.6165], ["Br", "1a", 0.2095, 0.719, 0.2321], ["Br", "1a", 0.4193, 0.2636, 0.4328], ["Br", "1a", 0.4603, 0.8984, 0.7908], ["Br", "1a", 0.6243, 0.3391, 0.0682], ["Br", "1a", 0.8291, 0.8006, 0.4993], ["Br", "1a", 1.028, 0.3467, 0.7225]], "relaxed_in": "r²SCAN+U+rVV10 (U = 3 eV on Cu)", "before_relaxation": {"source": "a calculated one from the Alexandria database", "space_group": "P1", "cell": {"a": 5.961, "b": 6.453, "c": 9.521, "alpha": 95.34, "beta": 90.33, "gamma": 106.82}, "sites": [["K", "1a", 0, 0, 0], ["Cu", "1a", 0.6689, 0.4574, 0.3129], ["Au", "1a", 0.3642, 0.5274, 0.6392], ["Br", "1a", 0.0326, 0.6626, 0.2338], ["Br", "1a", 0.3272, 0.2457, 0.4336], ["Br", "1a", 0.4392, 0.8166, 0.8382], ["Br", "1a", 0.567, 0.2042, 0.1084], ["Br", "1a", 0.7201, 0.7279, 0.5183], ["Br", "1a", 0.9952, 0.3185, 0.738]]}}, "notes_on_the_results": {"notes": ["The crystal's relaxation moved far from the starting structure.", "Through its 4 Br, Cu shares an edge with 1 Au. Through its 4 Br, Au shares an edge with 1 Cu. That count leaves out K.", "Started from a learned potential's guess instead, DFT relaxes the crystal into another form, with space group P1 and 30.35 Å³ per atom, which is 21 meV per atom lower, and which the energy above the hull doesn't count. That form is antiferromagnetic, with moments of up to 0.45 μB within atomic spheres.", "Neighbours in that form: K has 8 Br (7 at 3.23 to 3.39 and 1 at 4.10 Å) and 2 Cu at 3.88 and 4.09 Å [1 more Br at 4.25 Å]. Cu has 4 Br (2 at 2.35, 1 at 2.44 and 1 at 2.46 Å) [CuBr₄, with angles of 86 to 163°]. Au has 4 Br (2 at 2.44, 1 at 2.46 and 1 at 2.47 Å) [AuBr₄ square, angles 85 to 92°]. Br1 and Br4 have 1 Cu at 2.35 Å and 2 K at 3.23 to 3.32 Å. Br2 and Br5 have 1 Cu at 2.44 to 2.46 Å and 1 Au at 2.46 to 2.47 Å (Cu–Br–Au 94 to 95°). Br3 has 1 Au at 2.44 Å and 2 K at 3.26 and 3.39 Å. Br6 has 1 Au at 2.44 Å and 2 K at 3.36 and 4.10 Å. The shortest Cu–Au distance is 3.60 Å.", "The other values and the later notes are of the crystal, and not of that form.", "The magnetic order is undecided, since the lowest states are too close to rank with confidence.", "The gap depends on the order: in r²SCAN+U+rVV10 and on the same k-points, another state, with a net moment of 1.0 μB per formula unit, has a gap that is 0.10 eV narrower.", "Occupations of the d shells' natural orbitals, out of 1 for each spin, with U = 3 eV on Cu: Cu, majority 1.00 × 3, 0.99 × 2 and minority 1.00 × 3, 0.99, 0.58.", "The electrons with a U may settle in several states, and this is the lowest that a search found in this cell."]}, "run_times": {"relaxation_and_ground_state": ["The learned potential PET-MAD, first guess at the structure, which DFT may not use (9 atoms): 16 s on 4 vCPUs (AMD EPYC).", "r²SCAN+U+rVV10 single point, 4 runs (9 atoms): from 15 s (80 k-points, light settings) to 42 s (36 k-points, spin-polarised) on 4 vCPUs (Intel Xeon), summing to 1.8 min.", "r²SCAN+U+rVV10 single point, 39 runs (spin-polarised): from 9 s (9 atoms, 80 k-points, light settings) to 48 s (18 atoms, 72 k-points) on 16 vCPUs (Intel Xeon), summing to 16 min.", "r²SCAN+U+rVV10 search for the lowest filling of the orbitals, 4 runs (spin-polarised, light settings): from 21 s (9 atoms, 8 k-points) to 60 s (18 atoms, 6 k-points) on 4 vCPUs (Intel Xeon), summing to 2.6 min.", "r²SCAN+U+rVV10 relaxation, 8 runs (spin-polarised): from 15 s (9 atoms, 40 k-points, 2 steps) to 56 s (18 atoms, 90 k-points, 2 steps) on 16 vCPUs (Intel Xeon), summing to 4.8 min.", "r²SCAN+U+rVV10 single point with band energies, 4 runs (18 atoms, spin-polarised): from 47 s (36 k-points, bands at 16 k-points) to 2.1 min (72 k-points, bands at 150 k-points) on 16 vCPUs (Intel Xeon), summing to 4.7 min.", "r²SCAN+U+rVV10+SOC single point with band energies (18 atoms, 36 k-points, bands at 16 k-points): 1.7 min on 16 vCPUs (Intel Xeon).", "Together these used 7.5 vCPU-hours."]}}